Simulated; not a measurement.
{"formula": "Ba3LaInSe6", "space_group": "R-3c", "property": "electric field gradients and quadrupole couplings", "method": {"name": "r²SCAN+rVV10", "program": "dft", "known_error": "In our tests on 74 crystals, 83 quadrupole couplings of various elements lay typically 10% from the measured ones, and within 25% four times in five, though small ones can be far off."}, "notes": ["The gradients are for atoms at rest. Vzz is the tensor's principal value of largest size. A coupling is the size of eQVzz/h, for the isotope's tabulated quadrupole moment Q (Stone, IAEA, INDC(NDS)-0833, 2021).", "Spin–orbit coupling is left out, which can move the gradients at and beside In. In our tests it moved some heavy elements' by next to nothing, and Bi's in Bi₂Se₃ by over half.", "The remaining notes are on the crystal's structure and ground state.", "The gap in r²SCAN+rVV10 is typically 20 to 30% too narrow, by our tests."], "structure": {"cell": {"a": 12.593, "c": 14.663}, "sites": [["Ba", "18e", 0.3829, 0, 0.25], ["La", "6a", 0, 0, 0.25], ["In", "6b", 0, 0, 0], ["Se", "36f", 0.0302, 0.1902, 0.3872]], "relaxed_in": "r²SCAN+rVV10", "starting_structure": "a guess, made by putting other elements into another crystal's structure, and relaxing or resizing it with learned potentials"}, "values": {"sites": {"Ba": {"Vzz_1e21_V_per_m2": 3.88, "asymmetry": 0.63, "isotope": "137Ba", "quadrupole_coupling_size_MHz": 22.1, "highest_NQR_line_MHz": 11.8}, "La": {"Vzz_1e21_V_per_m2": -11.3, "asymmetry": 0.0, "isotope": "139La", "quadrupole_coupling_size_MHz": 56.2, "highest_NQR_line_MHz": 12.0}, "In": {"Vzz_1e21_V_per_m2": -1.54, "asymmetry": 0.0, "Vzz_axis": "along c", "isotope": "115In", "quadrupole_coupling_size_MHz": 28.8, "highest_NQR_line_MHz": 4.79}, "Se": {"Vzz_1e21_V_per_m2": 12.4, "asymmetry": 0.2}}}, "ground_state": {"method": "r²SCAN+rVV10", "program": "dft", "energy_above_hull_meV_per_atom": 0, "magnetic_order": "none"}, "notes_on_the_results": {"notes": ["By Löwdin's projections, In's p orbital along the axis of Vzz holds 0.57 electrons, and the two across it 0.55 each on average. These counts move charge from anions to cations, so they compare only between sites with like neighbours, and to about 0.03 electron. In our tests an imbalance of under 0.2 electron followed the gradient poorly."]}, "run_times": {"this_property": ["r²SCAN+rVV10 single point with electric field gradients (22 atoms, 54 k-points): 16 s on 16 vCPUs (AMD EPYC).", "r²SCAN+rVV10 single point (22 atoms, 54 k-points): 23 s on 16 vCPUs (AMD EPYC).", "Together these used 10 vCPU-minutes."]}}